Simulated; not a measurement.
{"formula": "Bi2CoGaO6", "space_group": "Cm", "property": "Bader charges", "method": {"name": "r²SCAN+U (U = 2.3 eV on Co), with Bader's analysis of the density", "program": "our DFT code", "known_error": "In our tests on over 100 crystals, our DFT code's and VASP's mean charges of an element differed by 0.01 e in the median, and by about 0.3 e at most, in perchlorates, where our DFT code's match a calculation with all the electrons."}, "notes": ["Sites are numbered by element in the order of the structure's list, and are given only where an element's atoms differ by 0.05 e or more.", "A Bader charge is not an oxidation state: in a salt it's usually smaller, and in an alloy it also counts how the atoms share the space.", "Our own script averages the atoms' charges, and gives any maximum of the density on a bond between two like atoms of a non-metal or metalloid to those atoms.", "The values leave out spin–orbit coupling.", "The remaining notes are on the crystal's structure and ground state.", "In our tests on oxides, the gap in r²SCAN with a U missed measured ones by 0.5 eV on average, and was about as often too wide as too narrow.", "With spin–orbit coupling a gap in r²SCAN+U is usually too narrow, so it needn't be nearer the real one than the gap without.", "r²SCAN+U can choose the wrong magnetic order, or give one to a crystal that really has none.", "With a U, an order of the d orbitals can distort a crystal far more than it really does."], "caution": "The crystal's structure or ground state is in some doubt; see the notes after the results.", "structure": {"cell": {"a": 7.486, "b": 7.397, "c": 5.933, "beta": 126.72}, "sites": [["Bi", "4b", 0, 0.244, 0], ["Co", "2a", 0.4493, 0, 0.4356], ["Ga", "2a", 0.9373, 0, 0.4269], ["O", "2a", 0.1055, 0, 0.8086], ["O", "2a", 0.1219, 0, 0.2906], ["O", "2a", 0.6218, 0, 0.2796], ["O", "2a", 0.6272, 0, 0.8024], ["O", "4b", 0.3687, 0.2517, 0.2805]], "relaxed_in": "r²SCAN+U (U = 2.3 eV on Co)", "starting_structure": "a calculated one from the Alexandria database"}, "values": {"mean_charges_e": {"Bi": 1.95, "Co": 1.66, "Ga": 1.95, "O": -1.25}, "charges_of_unlike_sites_e": {"O1": -1.32, "O2": -1.26, "O3": -1.26, "O4": -1.15, "O5": -1.26}, "mean_basin_volumes_Å3": {"Bi": 18.7, "Co": 8.8, "Ga": 8.0, "O": 12.9}}, "ground_state": {"method": "r²SCAN+U", "program": "our DFT code", "energy_above_hull_meV_per_atom": 46, "magnetic_order": "antiferromagnetic"}, "notes_on_the_results": {"notes": ["The remaining notes are on the crystal's structure and ground state.", "The crystal's relaxation began in space group R3 with 10 atoms in the primitive cell, and didn't keep that symmetry."]}, "run_times": {"this_property": ["Our DFT code, r²SCAN+U single point with Bader charges (20 atoms, 144 k-points, spin-polarised): 2.6 min on 16 vCPUs (Intel Xeon)."]}}